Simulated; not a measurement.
{"formula": "La2MoO5", "space_group": "I4/m", "property": "magnetic ground state among collinear orders", "method": {"name": "r²SCAN+U (U = 2.7 eV on Mo)", "program": "dft", "known_error": "On oxides and halides with a U in our tests, it told rightly whether a magnet has a net moment or is an antiferromagnet in 158 of 184, missed measured ordered moments by 0.3 μB on average, and gave an order to 10 of 11 that really have none. Its competing phases and elements may have used one too. Put on one zero, their energies agreed within 0.13 meV per atom in nine of ten, but about one magnetic run in fifty ended in another state."}, "notes": ["The moments are spins alone, and a site's is that within a sphere whose radius is about 0.4 of its atom's shortest bond. That holds only a third to three quarters of a 4d or 5d ion's spin.", "A label such as O2 counts that element's sites, in the structure's order.", "The gap in r²SCAN+U may be too narrow, but a U on Mo or W can also open a gap in a crystal that is really a metal.", "A U can give moments to a compound with one d electron that really has none, as it does the metal SrVO₃, and VO₂, whose ions really pair."], "caution": "Some of these results are doubtful; see the notes after them.", "structure": {"cell": {"a": 8.944, "c": 6.094}, "sites": [["La", "8h", 0.109, 0.321, 0], ["Mo", "4e", 0, 0, 0.2985], ["O", "4d", 0, 0.5, 0.25], ["O", "16i", 0.0936, 0.8122, 0.2342]], "relaxed_in": "r²SCAN+U (U = 2.7 eV on Mo)", "starting_structure": "a calculated one from the Open Quantum Materials Database"}, "values": {"magnetic_order": "antiferromagnetic", "kind_of_order_is_decided_in_this_method": true, "net_moment_μB_per_formula_unit": 0.0, "site_moments_μB": {"Mo": [0.38, -0.38], "O2": [0.04, -0.04]}, "list_of_orders": [{"order": "the ground state's order (spins opposed in none of the Mo–Mo pairs at 2.46 Å, all at 3.64 Å and half at 6.35 Å)", "energy_meV_per_magnetic_atom": -7.6}, {"order": "spins opposed in none of the Mo–Mo pairs at 2.46 Å, none at 3.64 Å and all at 6.35 Å", "energy_meV_per_magnetic_atom": -1.6}, {"order": "spins opposed in none of the Mo–Mo pairs at 2.46 Å, none at 3.64 Å and half at 6.35 Å", "energy_meV_per_magnetic_atom": -0.8}, {"order": "parallel spins", "energy_meV_per_magnetic_atom": 0}, {"order": "spins opposed in all of the Mo–Mo pairs at 2.46 Å, all at 3.64 Å and half at 6.35 Å", "energy_meV_per_magnetic_atom": 243}]}, "ground_state": {"method": "r²SCAN+U", "program": "dft", "energy_above_hull_meV_per_atom": 97}, "notes_on_the_results": {"notes": ["By their coarse meshes of k-points, the list's energies can be several meV off.", "Spins are parallel out to 2.46 Å, and opposed in all of the Mo–Mo pairs at 3.64 Å. The spins form (101) layers 2.0 to 3.0 Å apart, two up and two down.", "This is the lowest state found from nine collinear starts. The list's distances and energies, per Mo, are from rougher runs with fewer k-points, on the structure relaxed from parallel spins. With the full k-points, and relaxed only where that promised a gain, this state lies 7.6 meV per Mo below parallel spins. Relaxing this order promised next to no gain, so its structure is the one to which the parallel start relaxed. The list leaves out the state without moments, which lies at +296.", "A U works against bonds between atoms of Mo or W, and favours moments in their place: in our tests with r²SCAN, it removed the pairs of MoO₂'s measured structure, and took the real La₂Mo₂O₇ from 9 to 67 meV per atom above the hull. This crystal has such bonds, so its energy above the hull is probably too high. Here such atoms have moments and lie near enough to bond, so those moments, the structure and any gap may be false."]}}